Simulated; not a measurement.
{"series": "on α-cristobalite SiO₂(101) with 4.9 single silanols per nm²: SiMe₃L binds at O–H and loses L as HL, helped by one NH₃ from the gas, which passes the proton on", "what_changes": "the ligand L", "about": "These values are gathered from the members' own records, and the series may have further members that aren't given here. A pair of members is compared in the methods that have both. The methods disagree on it if two put it in opposite orders, each by more than any stated margin, and it's otherwise too close to tell if one is within that margin. Signs are counted likewise. A percentage is null where the mean size is within the margin. Agreement between methods doesn't show that they're right.", "quantities": [{"quantity": "the adsorption energy, in eV", "methods_and_checks": ["Plane-wave PAW DFT on slabs in the DFT code, with no zero-point terms. A learned potential proposed the structures, r²SCAN+rVV10 converged them, and any other method is a single point on those. This sort of step missed our check against measurements. Against 4 measured apparent activation energies, of silanes with silica's OH and of water with Al–CH₃, with zero-point terms added, r²SCAN+rVV10 was off by 0.27 eV on average (31% of their mean size), and too low in 2. On the same structures the error was 0.26 eV (30%) in HSE06-D3(BJ), 0.28 eV (33%) in rev-vdW-DF2, 0.48 eV (56%) in RPBE. Of 5 differences over 0.3 eV between those cases, r²SCAN+rVV10 had the right sign in 3, and was off by 0.45 eV (55%) on average. One reference was measured in supercritical CO₂, and one is our slope through two measured rates. No barrier of a metal precursor, or on a nitride, was checked. As a rough test of energies, one molecule's ligand exchanges in r²SCAN+rVV10 released this share of a whole cycle's measured heat, which includes the film's condensation: 72% for Al₂O₃. RPBE has no dispersion term, so can put a state that dispersion binds, as it does a large adsorbed molecule, far too high. The methods' agreement is therefore also counted without it. A value “on a cluster” is a hybrid's on the slab, corrected to the named method on a cluster that is cut from it, and so isn't independent of that hybrid's."], "members": [{"member": "NMe₂", "note": "Its own record lists a doubt.", "r²SCAN+rVV10": -1.64, "CCSD(T) on a cluster": -1.54, "HSE06-D3(BJ)": -1.66, "rev-vdW-DF2": -1.55, "RPBE": -0.25, "ωB97M-V": -1.54}, {"member": "OMe", "note": "Its own record lists a doubt. Its path starts with one bond already parted, for which no saddle was located.", "r²SCAN+rVV10": -1.54, "CCSD(T) on a cluster": -1.47, "HSE06-D3(BJ)": -1.57, "rev-vdW-DF2": -1.46, "RPBE": -0.34, "ωB97M-V": -1.47}], "agreement": {"margin": 0.03, "all methods but CCSD(T) on a cluster and RPBE": {"on_each_member's_sign": {"agree": 2, "disagree": 0}, "on_each_pair's_order": {"agree": 1, "disagree": 0}}, "all methods": {"on_each_member's_sign": {"agree": 2, "disagree": 0}, "on_each_pair's_order": {"agree": 0, "disagree": 1}}, "HSE06-D3(BJ) against r²SCAN+rVV10": {"on_each_member's_sign": {"agree": 2, "disagree": 0}, "on_each_pair's_order": {"agree": 1, "disagree": 0}, "mean_difference": -0.025, "mean_absolute_difference_as_percent_of_the_mean_size": 1.6, "mean_absolute_difference_in_changes_between_members_as_percent_of_their_mean_size": 10.0}, "rev-vdW-DF2 against r²SCAN+rVV10": {"on_each_member's_sign": {"agree": 2, "disagree": 0}, "on_each_pair's_order": {"agree": 1, "disagree": 0}, "mean_difference": 0.085, "mean_absolute_difference_as_percent_of_the_mean_size": 5.3, "mean_absolute_difference_in_changes_between_members_as_percent_of_their_mean_size": 10.0}, "ωB97M-V against r²SCAN+rVV10": {"on_each_member's_sign": {"agree": 2, "disagree": 0}, "on_each_pair's_order": {"agree": 1, "disagree": 0}, "mean_difference": 0.085, "mean_absolute_difference_as_percent_of_the_mean_size": 5.3, "mean_absolute_difference_in_changes_between_members_as_percent_of_their_mean_size": 30.0}, "CCSD(T) on a cluster against r²SCAN+rVV10": {"on_each_member's_sign": {"agree": 2, "disagree": 0}, "on_each_pair's_order": {"agree": 1, "disagree": 0}, "mean_difference": 0.085, "mean_absolute_difference_as_percent_of_the_mean_size": 5.3, "mean_absolute_difference_in_changes_between_members_as_percent_of_their_mean_size": 30.0}, "RPBE against r²SCAN+rVV10": {"on_each_member's_sign": {"agree": 2, "disagree": 0}, "on_each_pair's_order": {"agree": 0, "disagree": 1}, "mean_difference": 1.29, "mean_absolute_difference_as_percent_of_the_mean_size": 81.4, "mean_absolute_difference_in_changes_between_members_as_percent_of_their_mean_size": 190.0}}}, {"quantity": "the reaction energy, in eV", "methods_and_checks": ["Plane-wave PAW DFT on slabs in the DFT code, with no zero-point terms. A learned potential proposed the structures, r²SCAN+rVV10 converged them, and any other method is a single point on those. This sort of step missed our check against measurements. Against 4 measured apparent activation energies, of silanes with silica's OH and of water with Al–CH₃, with zero-point terms added, r²SCAN+rVV10 was off by 0.27 eV on average (31% of their mean size), and too low in 2. On the same structures the error was 0.26 eV (30%) in HSE06-D3(BJ), 0.28 eV (33%) in rev-vdW-DF2, 0.48 eV (56%) in RPBE. Of 5 differences over 0.3 eV between those cases, r²SCAN+rVV10 had the right sign in 3, and was off by 0.45 eV (55%) on average. One reference was measured in supercritical CO₂, and one is our slope through two measured rates. No barrier of a metal precursor, or on a nitride, was checked. As a rough test of energies, one molecule's ligand exchanges in r²SCAN+rVV10 released this share of a whole cycle's measured heat, which includes the film's condensation: 72% for Al₂O₃. RPBE has no dispersion term, so can put a state that dispersion binds, as it does a large adsorbed molecule, far too high. The methods' agreement is therefore also counted without it. A value “on a cluster” is a hybrid's on the slab, corrected to the named method on a cluster that is cut from it, and so isn't independent of that hybrid's."], "members": [{"member": "NMe₂", "note": "Its own record lists a doubt. In RPBE another of its products lies lower.", "r²SCAN+rVV10": -1.01, "HSE06-D3(BJ)": -1.1, "rev-vdW-DF2": -0.94, "RPBE": -0.68, "ωB97M-V": -1.03}, {"member": "OMe", "note": "Its own record lists a doubt.", "r²SCAN+rVV10": -0.45, "HSE06-D3(BJ)": -0.59, "rev-vdW-DF2": -0.42, "RPBE": -0.09, "ωB97M-V": -0.49}], "agreement": {"margin": 0.03, "all methods but RPBE": {"on_each_member's_sign": {"agree": 2, "disagree": 0}, "on_each_pair's_order": {"agree": 1, "disagree": 0}}, "all methods": {"on_each_member's_sign": {"agree": 2, "disagree": 0}, "on_each_pair's_order": {"agree": 1, "disagree": 0}}, "HSE06-D3(BJ) against r²SCAN+rVV10": {"on_each_member's_sign": {"agree": 2, "disagree": 0}, "on_each_pair's_order": {"agree": 1, "disagree": 0}, "mean_difference": -0.115, "mean_absolute_difference_as_percent_of_the_mean_size": 15.8, "mean_absolute_difference_in_changes_between_members_as_percent_of_their_mean_size": 8.9}, "rev-vdW-DF2 against r²SCAN+rVV10": {"on_each_member's_sign": {"agree": 2, "disagree": 0}, "on_each_pair's_order": {"agree": 1, "disagree": 0}, "mean_difference": 0.05, "mean_absolute_difference_as_percent_of_the_mean_size": 6.8, "mean_absolute_difference_in_changes_between_members_as_percent_of_their_mean_size": 7.1}, "ωB97M-V against r²SCAN+rVV10": {"on_each_member's_sign": {"agree": 2, "disagree": 0}, "on_each_pair's_order": {"agree": 1, "disagree": 0}, "mean_difference": -0.03, "mean_absolute_difference_as_percent_of_the_mean_size": 4.1, "mean_absolute_difference_in_changes_between_members_as_percent_of_their_mean_size": 3.6}, "RPBE against r²SCAN+rVV10": {"on_each_member's_sign": {"agree": 2, "disagree": 0}, "on_each_pair's_order": {"agree": 1, "disagree": 0}, "mean_difference": 0.345, "mean_absolute_difference_as_percent_of_the_mean_size": 47.3, "mean_absolute_difference_in_changes_between_members_as_percent_of_their_mean_size": 5.4}}}]}